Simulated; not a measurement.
{"formula": "Ga2O3", "space_group": "R-3c", "property": "a dopant's or impurity's charge states, levels and formation energy", "of": {"defect": "Mn on Ga's site"}, "series": ["Guests on Ga's site in Ga2O3 (R-3c)", "Mn on Ga's site in different crystals"], "results": {"r²SCAN": {"method": {"name": "r²SCAN supercell at one k-point, searched from several starting structures in PBEsol, corrected for its size, and set against HSE06's band edges", "program": "VASP 6.6.1 for the supercells and the alignment of the band edges, and our DFT code for the host's permittivities, gap in HSE06 and competing phases, with our own scripts for the search, the relaxations and the size correction", "known_error": "As it's run here, against 45 measured levels of 3d metals on a site (19 in Si or Ge), this method was 0.21 eV off on average, or 17% of the gap (101% at worst), and mostly too high, where guessing mid-gap is 24% off. Any that it didn't find in the gap (8) count as at its edge. That missed our pass mark, since it often mistook the change from one guest to another. As it's run here, 30 levels of 3d metals were 0.19 eV from measured ones on average, or 22% of their mean depth, and mostly too high. Any that it didn't find in the gap (1) count as at its edge. The tests of the method as it's run here weren't blind: the calculation, and our rules for which values count, were refined after results on those cases had been seen, though nothing was fitted to them. With earlier builds and no larger supercell, a blind test passed our mark on 28 levels of Ti to Cu, nearly all in tetrahedral semiconductors, whose depths were 0.18 eV from measured ones on average (21% of the mean depth), though both in gaps of over 3.5 eV were 0.8 eV too high. Formation energies were checked only for 8 interstitial 3d metals in Si, and were 0.43 eV (16%) from measured ones on average, and mostly too low.", "formation_energies": "They are VASP's, all lowered by 0.08 eV, which is our DFT code's difference from it on single points at a charge of +1, each with its own elements. That is because VASP's PAW files here are lighter."}, "values": {"host_band_gap_in_HSE06_eV": 4.64, "stable_charges": [3, 2, 1, 0, -1], "transition_levels": [{"charges": "+3/+2", "above_valence_band_eV": 0.12, "below_conduction_band_eV": 4.52}, {"charges": "+2/+1", "above_valence_band_eV": 0.41, "below_conduction_band_eV": 4.23}, {"charges": "+1/0", "above_valence_band_eV": 3.04, "below_conduction_band_eV": 1.6}, {"charges": "0/-1", "above_valence_band_eV": 3.75, "below_conduction_band_eV": 0.89}], "formation_energy_with_fermi_level_at_valence_band_top_eV": {"+4": -2.75, "+3": -3.13, "+2": -3.01, "+1": -2.6, "0": 0.44, "-1": 4.19}, "formation_energy_with_fermi_level_in_mid_gap_eV": -0.28, "growth_for_these_energies": {"favours_the_defect": "most", "chemical_potentials_from_elements_at_0_K_eV": {"Mn": -2.94, "Ga": -2.74}, "in_equilibrium_with": ["solid Mn₃GaO₆ (structure from our own calculations)"]}, "unpaired_electrons": {"+3": 1, "+2": 2, "+1": 3, "0": 4, "-1": 5}, "capture_of_a_carrier": {"charge_before": 0, "captures": "hole", "zero_phonon_line_eV": 3.04, "relaxation_energy_eV": 1.15, "mean_phonon_energy_meV": 64, "huang_rhys_factor": 17.9, "classical_barrier_to_nonradiative_capture_eV": 0.78, "emission_peak_if_radiative_eV": 1.89, "emission_width_at_300_K_eV": 0.69}}, "bader_charges": {"method": "Bader's partition of r²SCAN's density in our DFT code, on VASP's structures and spins, in units of e. They are usually much smaller than formal charges.", "by_the_cell's_charge": {"+3": {"guest": 2.08, "atom_that_it_replaces": 2.01, "nearest_neighbours": [{"element": "O", "count": 6, "mean_charge": -1.12, "in_the_perfect_crystal": -1.34}]}, "+2": {"guest": 2.05, "atom_that_it_replaces": 2.01, "nearest_neighbours": [{"element": "O", "count": 6, "mean_charge": -1.18, "in_the_perfect_crystal": -1.34}]}, "+1": {"guest": 2.01, "atom_that_it_replaces": 2.01, "nearest_neighbours": [{"element": "O", "count": 6, "mean_charge": -1.24, "in_the_perfect_crystal": -1.34}]}, "0": {"guest": 1.83, "atom_that_it_replaces": 2.01, "nearest_neighbours": [{"element": "O", "count": 6, "mean_charge": -1.31, "in_the_perfect_crystal": -1.34}]}, "−1": {"guest": 1.5, "atom_that_it_replaces": 2.01, "nearest_neighbours": [{"element": "O", "count": 6, "mean_charge": -1.36, "in_the_perfect_crystal": -1.34}]}}}, "second_code": {"method": "Our DFT code repeated the stable states in r²SCAN as single points on VASP's structures and spins, with its own PAW files and its own energies of the elements. It then searched each for a lower electronic state, with the spin free and the atoms held. The structures, the band edges, any change in a larger supercell and any hydrogen-like estimate are taken from the first calculation, so those aren't checked.", "levels_above_valence_band": {"(+3/+2)": {"VASP_eV": 0.12, "dft_eV": 0.16, "difference_as_percent_of_the_gap": 0.9}, "(+2/+1)": {"VASP_eV": 0.41, "dft_eV": 0.44, "difference_as_percent_of_the_gap": 0.8}, "(+1/0)": {"VASP_eV": 3.04, "dft_eV": 3.09, "difference_as_percent_of_the_gap": 1.0}, "(0/−1)": {"VASP_eV": 3.75, "dft_eV": 3.77, "difference_as_percent_of_the_gap": 0.6}}, "formation_energy_from_the_elements_in_mid_gap": {"VASP_eV": -0.41, "dft_eV": -0.49, "difference_as_percent": -19.2}, "search_by_charge": {"+3": "It found no state more than 0.05 eV lower.", "+2": "It found no state more than 0.05 eV lower.", "+1": "It found no state more than 0.05 eV lower.", "0": "It found no state more than 0.05 eV lower.", "−1": "It found no state more than 0.05 eV lower."}}}, "HSE06": {"method": {"name": "HSE06 supercell at one k-point, with the atoms relaxed from where r²SCAN left them after a search in PBEsol, and corrected for its size", "program": "Our DFT code, after the semilocal runs in VASP 6.6.1, with our own scripts for the search, the relaxations and the size correction", "known_error": "As it's run here, against 45 measured levels of 3d metals on a site (19 in Si or Ge), this method was 0.18 eV off on average, or 16% of the gap (101% at worst), where guessing mid-gap is 24% off. Any that it didn't find in the gap (7) count as at its edge. That missed our pass mark, since it often mistook the change from one guest to another. As it's run here, 30 levels of 3d metals were 0.18 eV from measured ones on average, or 21% of their mean depth. Any that it didn't find in the gap (5) count as at its edge. The tests of the method as it's run here weren't blind: the calculation, and our rules for which values count, were refined after results on those cases had been seen, though nothing was fitted to them."}, "values": {"host_band_gap_eV": 4.64, "stable_charges": [2, 1, 0, -1], "transition_levels": [{"charges": "+2/+1", "above_valence_band_eV": 0.08, "below_conduction_band_eV": 4.56}, {"charges": "+1/0", "above_valence_band_eV": 2.45, "below_conduction_band_eV": 2.19}, {"charges": "0/-1", "above_valence_band_eV": 3.37, "below_conduction_band_eV": 1.26}], "capture_of_a_carrier": {"charge_before": 0, "captures": "hole", "zero_phonon_line_eV": 2.45, "relaxation_energy_eV": 1.25, "mean_phonon_energy_meV": 64, "huang_rhys_factor": 19.4, "classical_barrier_to_nonradiative_capture_eV": 0.29, "emission_peak_if_radiative_eV": 1.2, "emission_width_at_300_K_eV": 0.72}}}, "DD-RSH-CAM": {"method": {"name": "DD-RSH-CAM supercell at one k-point, with the atoms relaxed from where r²SCAN left them after a search in PBEsol, and corrected for its size", "program": "Our DFT code, after the semilocal runs in VASP 6.6.1, with our own scripts for the search, the relaxations and the size correction", "known_error": "As it's run here, against 42 measured levels of 3d metals on a site (19 in Si or Ge), this method was 0.23 eV off on average, or 19% of the gap (89% at worst), where guessing mid-gap is 24% off. Any that it didn't find in the gap (7) count as at its edge. That missed our pass mark, since it often mistook the change from one guest to another. It gave no value for 3 more. As it's run here, 27 levels of 3d metals were 0.44 eV from measured ones on average, or 51% of their mean depth. We count that as a miss. Any that it didn't find in the gap (7) count as at its edge. It gave no value for 3 more, which may be the harder ones. The tests of the method as it's run here weren't blind: the calculation, and our rules for which values count, were refined after results on those cases had been seen, though nothing was fitted to them."}, "values": {"host_band_gap_eV": 5.89, "stable_charges": [4, 3, 2, 1, 0, -1], "transition_levels": [{"charges": "+4/+3", "above_valence_band_eV": 0.56, "below_conduction_band_eV": 5.33}, {"charges": "+3/+2", "above_valence_band_eV": 0.85, "below_conduction_band_eV": 5.04}, {"charges": "+2/+1", "above_valence_band_eV": 1.08, "below_conduction_band_eV": 4.81}, {"charges": "+1/0", "above_valence_band_eV": 2.48, "below_conduction_band_eV": 3.42}, {"charges": "0/-1", "above_valence_band_eV": 3.72, "below_conduction_band_eV": 2.17}], "capture_of_a_carrier": {"charge_before": 1, "captures": "electron", "zero_phonon_line_eV": 3.42, "relaxation_energy_eV": 1.52, "mean_phonon_energy_meV": 81, "huang_rhys_factor": 18.8, "classical_barrier_to_nonradiative_capture_eV": 0.59, "emission_peak_if_radiative_eV": 1.89, "emission_width_at_300_K_eV": 0.86}}}}, "formation_energy_from_the_elements_in_mid_gap": {"about": "The guest comes from its element at 0 K, and any atom that it replaces returns to its own, so no compound limits their chemical potentials. The Fermi level is in the middle of HSE06's gap, and each method has its own lowest charge there. The elements have r²SCAN's structures and magnetic orders in each method, but for weak moments and moves worth under 0.05 eV, and any change that r²SCAN found in a larger supercell is added in each. Unless it's noted otherwise, the r²SCAN and rev-vdW-DF2 values are VASP's, shifted by our DFT code's difference from it on single points in r²SCAN. The HSE06 value comes from the same code and supercells as its levels, with no dispersion forces. The rev-vdW-DF2 value comes from single points in VASP on r²SCAN's structures and spins, at each charge within 0.5 eV of the lowest in r²SCAN. HSE06's and rev-vdW-DF2's formation energies haven't been checked against measurements. HSE06's value rests on elemental Mn, and a hybrid is poorly suited to a magnetic metal.", "r²SCAN": {"program": "VASP, shifted towards our DFT code", "charge": 1, "energy_eV": -0.49}, "HSE06": {"program": "our DFT code", "charge": 1, "energy_eV": -0.16, "by_charge_with_fermi_level_at_valence_band_top_eV": {"+2": -2.56, "+1": -2.48, "0": -0.03, "−1": 3.34}}, "rev-vdW-DF2": {"program": "VASP, shifted towards our DFT code", "charge": 1, "energy_eV": -0.29}, "agreement": {"on_the_sign": "they agree", "spread_eV": 0.33, "spread_as_percent_of_the_mean_size": 105}}, "explaining_quantities": {"about": "These are for the first supercell, and the charges that came out stable, except those whose energy is only an estimate. Each functional relaxes from the last one's structure, and stops once it's predicted to gain under 8 meV more (16 in r²SCAN, after its first step), so distances may be a few hundredths of an Å off its own minimum, or still the last one's. One k-point can split bonds that should be equal, by as much as 6% for a soft centre in a narrow gap, and so a splitting of that size doesn't show a real distortion. A guest's move off its site may be false too. Orbitals are Kohn–Sham ones at the supercell's one k-point, which misses the band edges, and count from that functional's own valence-band top with no correction for the cell's charge, so they aren't transition levels. The nearest atoms needn't all be bonded.", "host_band_edges_on_r²SCAN's_structure_with_the_mean_potentials_aligned": {"r²SCAN": {"valence_band_top_eV": 0.0, "conduction_band_bottom_eV": 3.54}, "HSE06": {"valence_band_top_eV": -0.8, "conduction_band_bottom_eV": 3.83}}, "host_static_permittivity_in_r²SCAN_principal_values": [12.3, 12.3, 18.1], "r²SCAN": {"moments_and_shares": "within VASP's atomic spheres", "nearest_atoms_of_the_replaced_atom_Å": {"O": [1.93, 1.93, 1.93, 2.07, 2.07, 2.07]}, "by_charge": {"+3": {"nearest_atoms_Å": {"O": [1.73, 1.77, 1.78, 1.96, 1.98, 2.01]}, "guest_off_its_site_Å": 0.08, "largest_move_of_a_host_atom_Å": 0.23, "the_cell's_moment_μB": 1, "moment_on_the_guest_μB": 2.12, "highest_filled_orbital": {"eV": -0.17, "percent_on_the_guest": 9}, "lowest_empty_orbital": {"eV": -0.02, "percent_on_the_guest": 25}}, "+2": {"nearest_atoms_Å": {"O": [1.81, 1.81, 1.82, 1.97, 1.98, 1.98]}, "guest_off_its_site_Å": 0.09, "largest_move_of_a_host_atom_Å": 0.17, "the_cell's_moment_μB": 2, "moment_on_the_guest_μB": 2.5, "highest_filled_orbital": {"eV": -0.11, "percent_on_the_guest": 12}, "lowest_empty_orbital": {"eV": 0.07, "percent_on_the_guest": 26}}, "+1": {"nearest_atoms_Å": {"O": [1.88, 1.88, 1.88, 1.96, 1.97, 1.97]}, "guest_off_its_site_Å": 0.12, "largest_move_of_a_host_atom_Å": 0.1, "the_cell's_moment_μB": 3, "moment_on_the_guest_μB": 2.84, "highest_filled_orbital": {"eV": -0.06, "percent_on_the_guest": 16}, "lowest_empty_orbital": {"eV": 2.8, "percent_on_the_guest": 61}}, "0": {"nearest_atoms_Å": {"O": [1.9, 1.98, 1.98, 2.01, 2.1, 2.13]}, "guest_off_its_site_Å": 0.04, "largest_move_of_a_host_atom_Å": 0.08, "the_cell's_moment_μB": 4, "moment_on_the_guest_μB": 3.7, "highest_filled_orbital": {"eV": 2.12, "percent_on_the_guest": 60}, "lowest_empty_orbital": {"eV": 2.92, "percent_on_the_guest": 65}}, "-1": {"nearest_atoms_Å": {"O": [2.03, 2.03, 2.03, 2.24, 2.24, 2.24]}, "guest_off_its_site_Å": 0.12, "largest_move_of_a_host_atom_Å": 0.15, "the_cell's_moment_μB": 5, "moment_on_the_guest_μB": 4.49, "highest_filled_orbital": {"eV": 2.87, "percent_on_the_guest": 72}, "lowest_empty_orbital": {"eV": 4.82, "percent_on_the_guest": 1}}}}, "HSE06": {"moments_and_shares": "Hirshfeld's and Voronoi's, in our DFT code", "nearest_atoms_of_the_replaced_atom_Å": {"O": [1.93, 1.93, 1.93, 2.07, 2.07, 2.07]}, "by_charge": {"+2": {"nearest_atoms_Å": {"O": [1.85, 1.86, 1.88, 1.95, 1.95]}, "guest_off_its_site_Å": 0.19, "largest_move_of_a_host_atom_Å": 0.28, "the_cell's_moment_μB": 2, "moment_on_the_guest_μB": 2.77, "highest_filled_orbital": {"eV": -0.16, "percent_on_the_guest": 0}, "lowest_empty_orbital": {"eV": 1.62, "percent_on_the_guest": 6}}, "+1": {"nearest_atoms_Å": {"O": [1.87, 1.87, 1.87, 1.95, 1.95, 1.95]}, "guest_off_its_site_Å": 0.12, "largest_move_of_a_host_atom_Å": 0.11, "the_cell's_moment_μB": 3, "moment_on_the_guest_μB": 2.85, "highest_filled_orbital": {"eV": -0.14, "percent_on_the_guest": 1}, "lowest_empty_orbital": {"eV": 3.99, "percent_on_the_guest": 54}}, "0": {"nearest_atoms_Å": {"O": [1.89, 1.97, 1.98, 2.02, 2.09, 2.13]}, "guest_off_its_site_Å": 0.04, "largest_move_of_a_host_atom_Å": 0.08, "the_cell's_moment_μB": 4, "moment_on_the_guest_μB": 3.65, "highest_filled_orbital": {"eV": 1.47, "percent_on_the_guest": 41}, "lowest_empty_orbital": {"eV": 4.37, "percent_on_the_guest": 61}}, "-1": {"nearest_atoms_Å": {"O": [2.03, 2.03, 2.03, 2.24, 2.24, 2.24]}, "guest_off_its_site_Å": 0.12, "largest_move_of_a_host_atom_Å": 0.15, "the_cell's_moment_μB": 5, "moment_on_the_guest_μB": 4.49, "highest_filled_orbital": {"eV": 2.34, "percent_on_the_guest": 59}, "lowest_empty_orbital": {"eV": 5.94, "percent_on_the_guest": 1}}}}, "DD-RSH-CAM": {"moments_and_shares": "Hirshfeld's and Voronoi's, in our DFT code", "nearest_atoms_of_the_replaced_atom_Å": {"O": [1.93, 1.93, 1.93, 2.07, 2.07, 2.07]}, "by_charge": {"+4": {"nearest_atoms_Å": {"O": [1.89, 1.89, 1.89]}, "guest_off_its_site_Å": 0.36, "largest_move_of_a_host_atom_Å": 0.28, "the_cell's_moment_μB": 0, "moment_on_the_guest_μB": 2.97, "highest_filled_orbital": {"eV": -0.2, "percent_on_the_guest": 0}, "lowest_empty_orbital": {"eV": 3.4, "percent_on_the_guest": 3}}, "+3": {"nearest_atoms_Å": {"O": [1.85, 1.9, 1.91, 1.93]}, "guest_off_its_site_Å": 0.3, "largest_move_of_a_host_atom_Å": 0.28, "the_cell's_moment_μB": 1, "moment_on_the_guest_μB": 3.0, "highest_filled_orbital": {"eV": -0.19, "percent_on_the_guest": 0}, "lowest_empty_orbital": {"eV": 3.63, "percent_on_the_guest": 2}}, "+2": {"nearest_atoms_Å": {"O": [1.86, 1.86, 1.86, 1.9, 1.93, 1.95]}, "guest_off_its_site_Å": 0.22, "largest_move_of_a_host_atom_Å": 0.27, "the_cell's_moment_μB": 2, "moment_on_the_guest_μB": 3.03, "highest_filled_orbital": {"eV": -0.17, "percent_on_the_guest": 0}, "lowest_empty_orbital": {"eV": 3.67, "percent_on_the_guest": 2}}, "+1": {"nearest_atoms_Å": {"O": [1.88, 1.88, 1.88, 1.94, 1.94, 1.94]}, "guest_off_its_site_Å": 0.13, "largest_move_of_a_host_atom_Å": 0.11, "the_cell's_moment_μB": 3, "moment_on_the_guest_μB": 3.07, "highest_filled_orbital": {"eV": -0.14, "percent_on_the_guest": 0}, "lowest_empty_orbital": {"eV": 5.32, "percent_on_the_guest": 53}}, "0": {"nearest_atoms_Å": {"O": [1.89, 1.96, 1.99, 2.02, 2.08, 2.12]}, "guest_off_its_site_Å": 0.04, "largest_move_of_a_host_atom_Å": 0.08, "the_cell's_moment_μB": 4, "moment_on_the_guest_μB": 3.74, "highest_filled_orbital": {"eV": 0.76, "percent_on_the_guest": 24}, "lowest_empty_orbital": {"eV": 6.12, "percent_on_the_guest": 63}}, "-1": {"nearest_atoms_Å": {"O": [2.04, 2.04, 2.05, 2.24, 2.24, 2.24]}, "guest_off_its_site_Å": 0.12, "largest_move_of_a_host_atom_Å": 0.17, "the_cell's_moment_μB": 5, "moment_on_the_guest_μB": 4.58, "highest_filled_orbital": {"eV": 1.55, "percent_on_the_guest": 44}, "lowest_empty_orbital": {"eV": 7.26, "percent_on_the_guest": 1}}}}}, "structure": {"host": {"relaxed_in": "r²SCAN", "relaxed_by": "our DFT code", "cell": {"a": 4.986, "c": 13.444}, "sites": [["Ga", "12c", 0, 0, 0.1446], ["O", "18e", 0.3036, 0, 0.25]], "starting_structure": "a measured one from the Crystallography Open Database"}, "defect_in_r²SCAN": {"supercell_vectors_Å": [[-4.986, -8.635, 0.0], [-9.971, 0.0, 0.0], [-4.986, -2.878, -8.962]], "the_16_nearest_atoms_from_the_guest_by_charge_Å": {"+3": [["O", 0.72, -1.34, -0.84], ["O", 0.8, 1.36, -0.8], ["O", -1.57, 0.07, -0.84], ["O", 1.46, 0.04, 1.31], ["O", -0.74, -1.28, 1.32], ["O", -0.78, 1.28, 1.34], ["Ga", -0.03, 0.02, 2.83], ["Ga", 2.54, 1.46, 0.55], ["Ga", -0.06, -2.93, 0.57], ["Ga", -2.54, 1.52, 0.55], ["O", 3.22, 0.18, -0.9], ["O", -1.49, -2.87, -0.89], ["Ga", -2.51, -1.47, -1.74], ["Ga", 2.54, -1.4, -1.76], ["O", -1.77, 2.75, -0.89], ["Ga", -0.07, 2.92, -1.76]], "+2": [["O", 0.74, -1.41, -0.85], ["O", 0.84, 1.35, -0.85], ["O", -1.6, 0.08, -0.86], ["O", 1.48, 0.01, 1.31], ["O", -0.73, -1.29, 1.31], ["O", -0.76, 1.27, 1.32], ["Ga", -0.01, 0.0, 2.82], ["Ga", -0.03, -2.92, 0.52], ["Ga", -2.52, 1.48, 0.51], ["Ga", 2.54, 1.44, 0.52], ["O", 3.24, 0.16, -0.91], ["Ga", -2.49, -1.47, -1.75], ["O", -1.49, -2.89, -0.91], ["Ga", 2.52, -1.42, -1.75], ["O", -1.76, 2.74, -0.91], ["Ga", -0.04, 2.89, -1.76]], "+1": [["O", 0.73, -1.47, -0.9], ["O", 0.91, 1.37, -0.9], ["O", -1.65, 0.11, -0.9], ["O", 1.49, 0.0, 1.29], ["O", -0.74, -1.29, 1.29], ["O", -0.75, 1.29, 1.29], ["Ga", 0.0, 0.0, 2.78], ["Ga", -0.01, -2.9, 0.48], ["Ga", 2.51, 1.44, 0.47], ["Ga", -2.51, 1.46, 0.47], ["Ga", -2.48, -1.45, -1.76], ["Ga", 2.49, -1.42, -1.77], ["Ga", -0.01, 2.87, -1.77], ["O", -1.5, -2.88, -0.94], ["O", 3.25, 0.15, -0.94], ["O", -1.75, 2.75, -0.94]], "0": [["O", 0.94, 1.41, -0.86], ["O", -1.77, 0.16, -0.87], ["O", -0.74, -1.27, 1.32], ["O", 0.8, -1.62, -0.89], ["O", 1.54, 0.02, 1.42], ["O", -0.78, 1.36, 1.45], ["Ga", 0.01, 0.04, 2.8], ["Ga", 0.02, -2.88, 0.53], ["Ga", -2.48, 1.46, 0.56], ["Ga", 2.5, 1.44, 0.57], ["Ga", -2.49, -1.43, -1.68], ["Ga", -0.01, 2.88, -1.69], ["Ga", 2.51, -1.44, -1.69], ["O", -1.51, -2.87, -0.87], ["O", 3.25, 0.14, -0.86], ["O", -1.73, 2.76, -0.86]], "-1": [["O", -1.88, 0.15, -0.74], ["O", 1.07, 1.55, -0.74], ["O", 0.81, -1.7, -0.74], ["O", 1.57, 0.01, 1.6], ["O", -0.8, 1.35, 1.6], ["O", -0.77, -1.37, 1.6], ["Ga", 0.0, 0.0, 2.88], ["Ga", -2.48, 1.42, 0.71], ["Ga", 0.01, -2.86, 0.71], ["Ga", 2.47, 1.43, 0.71], ["Ga", -2.51, -1.44, -1.53], ["Ga", 0.0, 2.9, -1.53], ["Ga", 2.51, -1.45, -1.53], ["O", -1.73, 2.75, -0.71], ["O", -1.52, -2.88, -0.71], ["O", 3.25, 0.12, -0.71]]}}}, "notes": {"on all the methods": ["Charges from +4 to −2 were calculated, in a supercell of 80 atoms whose images lie 10.0 Å apart. There, at one mean-value k-point, away from Γ, VASP relaxed 71 defect structures with PBEsol, and then, with r²SCAN, the best at each charge that the defect held. A relaxation stops, often at its first step in the second functional, once it is predicted to gain under 4 meV more in the first or 8 meV in the second (16 after its first step), and that gain is counted. One that runs out of steps may have up to 50 meV left. The size correction (after Kumagai and Oba) uses a static permittivity of 12.3 to 18.1 by axis. Of the structures in PBEsol, 24 began from random distortions, at charges of +4, +3, +2, +1, 0 and −1. Where PBEsol left other forms near the best there, the lowest few were relaxed in r²SCAN too. That stage found no clearly lower state that is counted.", "With r²SCAN, VASP also ran the states that are stable or nearly so in a larger supercell, of 190 atoms whose images lie 13.3 Å apart, but at a charge of +2, a carrier that was held in the first cell didn't stay localised there by our test, which can be too strict. So they all keep the first cell's energies, of which that state's is less sure than usual.", "Only the nearest neighbours are listed, so longer bonds may be left out.", "Every value leaves out spin–orbit coupling, which in r²SCAN hardly changes the host's gap.", "The host was relaxed with its symmetry kept. On a coarser k-mesh that both codes took, VASP's gap with the supercell's PAW files differs from our DFT code's in HSE06 by −0.019 eV (−0.4%), and in DD-RSH-CAM by −0.041 eV (−0.7%). The conduction-band bottom is set by our DFT code's gap, so depths below it from VASP's cells would change by as much against VASP's own.", "DD-RSH-CAM's share of exact exchange comes from the electronic permittivity in r²SCAN, and wasn't made self-consistent. Fitted to the screening in the random-phase approximation on r²SCAN's bands, its inverse range is 1.53 Å⁻¹.", "The search can still miss a lower structure. In 91 settled defects of a random sample, twelve further random starting structures at each charge that they held lowered the least energy at some Fermi level by over 0.1 eV in 11, in r²SCAN's first supercell. The median of those falls was 0.4 eV (17% of the gap), and the largest 1.9 eV. Counting unstable charges too, 27 of 424 states fell by over 0.1 eV. This record's values include no such further random structures.", "To scale any error here, 0.1 eV is 2.2% of this crystal's gap in HSE06. The tests and other runs of ours that the methods' notes cite mostly used earlier builds of the programs."], "on r²SCAN": ["Aligned by the mean electrostatic potential, HSE06's valence-band top lies 0.80 eV below r²SCAN's, and its conduction-band bottom 0.29 eV above r²SCAN's, whose gap is 3.54 eV with the supercell's settings. Unless it is said below, a deep level stays put while those edges move, so its depth changes by that edge's shift.", "At a charge of +3, with one unpaired electron and 64% of the atoms' spin on one Mn, it has 6 O at 1.73 to 2.01 Å, where Ga had 6 O at 1.93 to 2.07 Å. At a charge of +2, with two unpaired electrons and 80% of the atoms' spin on one Mn, it has 6 O at 1.81 to 1.98 Å, where Ga had 6 O at 1.93 to 2.07 Å. At a charge of +1, with three unpaired electrons and 93% of the atoms' spin on one Mn, it has 6 O at 1.88 to 1.97 Å, where Ga had 6 O at 1.93 to 2.07 Å. At a charge of 0, with four unpaired electrons and 93% of the atoms' spin on one Mn, it has 6 O at 1.90 to 2.13 Å, where Ga had 6 O at 1.93 to 2.07 Å. At a charge of −1, with five unpaired electrons and 94% of the atoms' spin on one Mn, it has 6 O at 2.03 to 2.24 Å, where Ga had 6 O at 1.93 to 2.07 Å.", "At a charge of 0 the defect can capture a hole from the valence-band top, which frees 3.04 eV. The atoms then move, by 1.7 amu^½ Å in mass-weighted distance, and give 1.15 eV to phonons, so the emission peaks at 1.89 eV. Of that relaxation, 0.37 eV is the correction for the cell's size, mostly for the ions' polarisation beyond it. The motion and its forces are only those within the cell. By the forces that set off that motion, the phonons' mean energy is 64 meV, and so the Huang–Rhys factor is 18. That makes the band 0.64 eV wide at half its height in the cold, and 0.69 eV at 300 K. The two states' parabolas cross 0.78 eV up, which is the classical barrier to capture without light. Any error in HSE06's gap passes into these energies. Stiff modes rule the phonons' mean energy, so the Huang–Rhys factor is a lower bound. This isn't the light of a transition within Mn's own d or f shells, which wasn't calculated. The hole is taken from its band's edge, though by this method it first traps itself in this crystal, by 0.56 eV, which would lower the zero-phonon line by as much. In our tests of an earlier version of this method in GaN, emission peaks were 0.15 to 0.9 eV too low, or 4 to 26% of its gap.", "At a charge of −2 at least one starting structure didn't settle, or moved atoms too far out for this cell, and is left out. Where Mn has a partly filled d or f shell, its levels are less sure, since r²SCAN misplaces such a shell. That near the valence-band top, and at so high a charge, (+3/+2) may not lie in the gap at all, given the error of the correction for the cell's size.", "No formation energy is given at a charge of −2, where the spin that lay lowest in PBEsol had some of its charge in a band, so that the one that was kept may be an excited state.", "O₂ is taken as no richer than at 1000 K and 1 bar, and all else is at 0 K. With the Fermi level less than 2.60 eV above the valence-band top, or less than 0.45 eV below the conduction-band bottom, its energy is below zero, so it would form until it had pushed the Fermi level back.", "At a charge of +4, where it isn't stable, the last carriers may be the band's own, which only so small a cell holds near the defect. The size correction reaches 2.0 eV, so the energy at a charge of +4 is less sure. The level (+3/+2) lies inside r²SCAN's own valence band, and would leave the gap if it moved with that edge to HSE06's. The level (+2/+1) lies inside r²SCAN's own valence band, and would leave the gap if it moved with that edge to HSE06's. By this method, the last hole at a charge of +3 and +2 is bound hardly more deeply, if at all, than one that traps itself in the perfect crystal, which gains 0.56 eV with its self-interaction avoided. So it may belong or pass to the host, and those charges may not be stable. HSE06 often makes so wide a gap too narrow, by a few tenths of an eV or, in the widest, by over 2 eV, so levels may lie further from one edge or both than is given, and one just inside the true gap may be missed. The edges' error also passes into the formation energies of charged states, and of those with a shallow or localised carrier.", "The chemical potentials rest on energies at 0 K in r²SCAN, by our DFT code, of the elements, the host and any competing phases, each relaxed within its symmetry and searched for lower magnetic states in small cells. Those phases were picked from lists of known and predicted crystals by earlier calculations and learned potentials' estimates, so one may have been missed. Unmeasured cells that seem to be only the host with a little of the guest weren't counted.", "The formation energy depends only on the difference between the two chemical potentials, and other pairs may give the same.", "The potentials depend on a compound of which our lists have no measured structure. If it isn't really so stable, the defect would usually cost less."], "on HSE06": ["Our DFT code then relaxed the perfect cell and eight of the defect's structures in HSE06, on the same lattice. The perfect cell's atoms hardly moved. The valence-band top and the gap of 4.64 eV are HSE06's by our DFT code for the crystal's own cell, whose atoms were relaxed likewise, but on a k-mesh and with its symmetry kept. That hardly changed the gap.", "At each structure's end our DFT code searched for a lower electronic state, with the net spin free. The atoms were held in that search, so it can miss a state that is lower only once they have moved. At a charge of +4 the state that counts is that search's, with opposed moments and no net spin, and lies 1.32 eV below the state with no net spin from which the search began, which is part of its gain on relaxing. At a charge of −2 it found a state 2.76 eV lower, with a net moment of 6.0 μB, which isn't counted, since a carrier is in a band or a wide orbital there, which gains too much by exchange with itself in so small a cell.", "As the Fermi level rises through the gap, the defect's charge goes from +2 to +1, then 0, then −1. (+2/+1) lies 0.08 eV above the valence-band top and 4.56 eV below the conduction-band bottom. (+1/0) lies 2.45 eV above the valence-band top and 2.19 eV below the conduction-band bottom. (0/−1) lies 3.37 eV above the valence-band top and 1.26 eV below the conduction-band bottom.", "Counting from the valence-band top, the study from r²SCAN's energies, in the same gap, has (+3/+2) at 0.12 eV; (+2/+1) at 0.41 eV; (+1/0) at 3.04 eV; (0/−1) at 3.75 eV.", "At a charge of +1, with three unpaired electrons and 93% of the atoms' spin on one Mn, it has 6 O at 1.87 to 1.95 Å, where Ga had 6 O at 1.93 to 2.07 Å. At a charge of 0, with four unpaired electrons and 91% of the atoms' spin on one Mn, it has 6 O at 1.89 to 2.13 Å, where Ga had 6 O at 1.93 to 2.07 Å. At a charge of −1, with five unpaired electrons and 90% of the atoms' spin on one Mn, it has 6 O at 2.03 to 2.24 Å, where Ga had 6 O at 1.93 to 2.07 Å.", "The defect's own relaxation in HSE06 gained 1.62 eV at +4, 0.56 eV at +3, 0.31 eV at +2, 0.01 eV at +1, 0.01 eV at 0, 0.01 eV at −1 and 0.10 eV at −2.", "At a charge of 0 the defect can capture a hole from the valence-band top, which frees 2.45 eV. The atoms then move, by 1.8 amu^½ Å in mass-weighted distance, and give 1.25 eV to phonons, so the emission peaks at 1.20 eV. Of that relaxation, 0.38 eV is the correction for the cell's size, mostly for the ions' polarisation beyond it. The motion and its forces are only those within the cell. By the forces that set off that motion, the phonons' mean energy is 64 meV, and so the Huang–Rhys factor is 19. That makes the band 0.67 eV wide at half its height in the cold, and 0.72 eV at 300 K. The two states' parabolas cross 0.29 eV up, which is the classical barrier to capture without light. Any error in HSE06's gap passes into these energies. Stiff modes rule the phonons' mean energy, so the Huang–Rhys factor is a lower bound. This isn't the light of a transition within Mn's own d or f shells, which wasn't calculated. This hybrid's light, as it's calculated here, wasn't checked against measurement.", "At a charge of −2 at least one starting structure didn't settle, or moved atoms too far out for this cell, and is left out. Where Mn has a partly filled d or f shell, its levels are less sure, since its starting structures and spins come from semilocal functionals, and a hybrid too can misplace such a shell. That near the valence-band top, and at so high a charge, (+2/+1) may not lie in the gap at all, given the error of the correction for the cell's size.", "In the study in r²SCAN, the last hole at a charge of +2 is bound hardly more deeply, if at all, than one that traps itself in the perfect crystal, which gains 0.56 eV with its self-interaction avoided. So it may belong or pass to the host, and that charge may not be stable. HSE06 often makes so wide a gap too narrow, by a few tenths of an eV or, in the widest, by over 2 eV, so levels may lie further from one edge or both than is given, and one just inside the true gap may be missed.", "The search can miss holes that are trapped on separate anions, and the hybrid was given a further start for them only where its notes say so, on one choice of atoms. So a state with several holes may lie lower than any here, by some tenths of an eV or more, which would move or add levels on the valence band's side."], "on DD-RSH-CAM": ["Our DFT code then relaxed the perfect cell and eight of the defect's structures in DD-RSH-CAM, on the same lattice. The perfect cell's atoms moved by up to 0.01 Å, which gained 0.00 eV, and the defect's structures were given the same moves beforehand. The valence-band top and the gap of 5.89 eV are DD-RSH-CAM's by our DFT code for the crystal's own cell, whose atoms were relaxed likewise, but on a k-mesh and with its symmetry kept. That hardly changed the gap. DD-RSH-CAM's share of exact exchange falls from 100% at short range to 25% at long range, which is the inverse of the crystal's electronic permittivity, and is half way between at 0.3 Å.", "At each structure's end our DFT code searched for a lower electronic state, with the net spin free. The atoms were held in that search, so it can miss a state that is lower only once they have moved. At a charge of +4 the state that counts is that search's, with opposed moments and no net spin, and lies 5.29 eV below the state with no net spin from which the search began, which is part of its gain on relaxing. At a charge of −2 it found a state 4.12 eV lower, with a net moment of 6.0 μB, which isn't counted, since a carrier is in a band or a wide orbital there, which gains too much by exchange with itself in so small a cell.", "As the Fermi level rises through the gap, the defect's charge goes from +4 to +3, then +2, then +1, then 0, then −1. (+4/+3) lies 0.56 eV above the valence-band top and 5.33 eV below the conduction-band bottom. (+3/+2) lies 0.85 eV above the valence-band top and 5.04 eV below the conduction-band bottom. (+2/+1) lies 1.08 eV above the valence-band top and 4.81 eV below the conduction-band bottom. (+1/0) lies 2.48 eV above the valence-band top and 3.42 eV below the conduction-band bottom. (0/−1) lies 3.72 eV above the valence-band top and 2.17 eV below the conduction-band bottom.", "Counting from the valence-band top, the study from r²SCAN's energies, in HSE06's gap of 4.6 eV, has (+3/+2) at 0.12 eV; (+2/+1) at 0.41 eV; (+1/0) at 3.04 eV; (0/−1) at 3.75 eV. That puts (+3/+2) 4.52 eV, (+2/+1) 4.23 eV, (+1/0) 1.60 eV and (0/−1) 0.89 eV below HSE06's conduction-band bottom.", "At a charge of +2, with two unpaired electrons and 73% of the atoms' spin on one Mn, it has 6 O at 1.86 to 1.95 Å, where Ga had 6 O at 1.93 to 2.07 Å. At a charge of +1, with three unpaired electrons and 94% of the atoms' spin on one Mn, it has 6 O at 1.88 to 1.94 Å, where Ga had 6 O at 1.93 to 2.07 Å. At a charge of 0, with four unpaired electrons and 93% of the atoms' spin on one Mn, it has 6 O at 1.89 to 2.12 Å, where Ga had 6 O at 1.93 to 2.07 Å.", "The defect's own relaxation in DD-RSH-CAM gained 5.93 eV at +4, 1.21 eV at +3, 0.68 eV at +2, 0.03 eV at +1, 0.02 eV at 0, 0.02 eV at −1 and 0.42 eV at −2.", "At a charge of +1 the defect can capture an electron from the conduction-band bottom, which frees 3.42 eV. The atoms then move, by 1.8 amu^½ Å in mass-weighted distance, and give 1.52 eV to phonons, so the emission peaks at 1.89 eV. Of that relaxation, 0.39 eV is the correction for the cell's size, mostly for the ions' polarisation beyond it. The motion and its forces are only those within the cell. By the forces that set off that motion, the phonons' mean energy is 81 meV, and so the Huang–Rhys factor is 19. That makes the band 0.83 eV wide at half its height in the cold, and 0.86 eV at 300 K. The two states' parabolas cross 0.59 eV up, which is the classical barrier to capture without light. Any error in DD-RSH-CAM's gap passes into these energies. Stiff modes rule the phonons' mean energy, so the Huang–Rhys factor is a lower bound. This isn't the light of a transition within Mn's own d or f shells, which wasn't calculated. This hybrid's light, as it's calculated here, wasn't checked against measurement.", "At a charge of −2 at least one starting structure didn't settle, or moved atoms too far out for this cell, and is left out. Where Mn has a partly filled d or f shell, its levels are less sure, since its starting structures and spins come from semilocal functionals, and a hybrid too can misplace such a shell.", "The charge +2 is stable by only 0.12 eV, which is within this method's error, so it may not be stable at all. In the study in r²SCAN, the last hole at a charge of +4, +3 and +2 is bound hardly more deeply, if at all, than one that traps itself in the perfect crystal, which gains 0.56 eV with its self-interaction avoided. So it may belong or pass to the host, and those charges may not be stable. In our tests on oxides of Zn, Cd or main-group metals, DD-RSH-CAM's gap was usually wider than the measured one, in nine of them by 0.7 eV on average. So this gap may be too wide, and levels may lie nearer one edge or both than is given.", "The search can miss holes that are trapped on separate anions, and the hybrid was given a further start for them only where its notes say so, on one choice of atoms. So a state with several holes may lie lower than any here, by some tenths of an eV or more, which would move or add levels on the valence band's side."]}, "run_times": ["HSE06 single point, with a search for lower states, in our DFT code (80 atoms): 212 s on 8 vCPUs (AMD EPYC).", "HSE06 relaxation, with a search for lower states, in our DFT code, 2 runs (80 atoms): 111 to 762 s each on 8 vCPUs (AMD EPYC).", "HSE06 band edges of the host in our DFT code (10 atoms): 11 s on 16 vCPUs (AMD EPYC).", "HSE06 relaxation of the host's own cell in our DFT code (10 atoms): 19 s on 8 vCPUs (AMD EPYC).", "HSE06 relaxation, with a search for lower states, in our DFT code, 7 runs (80 atoms): 19 to 36 s each on one H200.", "DD-RSH-CAM single point, with a search for lower states, in our DFT code (80 atoms): 341 s on 8 vCPUs (AMD EPYC).", "DD-RSH-CAM relaxation, with a search for lower states, in our DFT code (80 atoms): 235 s on 8 vCPUs (AMD EPYC).", "DD-RSH-CAM band edges of the host in our DFT code (10 atoms): 16 s on 16 vCPUs (AMD EPYC).", "DD-RSH-CAM relaxation of the host's own cell in our DFT code (10 atoms): 51 s on 8 vCPUs (AMD EPYC).", "DD-RSH-CAM band edges of the host in our DFT code (10 atoms): 34 s on 8 vCPUs (AMD EPYC).", "DD-RSH-CAM relaxation, with a search for lower states, in our DFT code, 8 runs (80 atoms): 31 to 70 s each on one H200.", "HSE06 single point, with a search for lower states, in our DFT code (80 atoms): 14 s on one H200.", "DD-RSH-CAM single point, with a search for lower states, in our DFT code (80 atoms): 52 s on one H200.", "HSE06 single point of a reference in our DFT code, 2 runs (4 to 29 atoms): 37 to 1,838 s each on 8 vCPUs (AMD EPYC).", "r²SCAN single point, with a search for lower states, in our DFT code, 6 runs (80 atoms): 33 to 200 s each on 8 vCPUs (AMD EPYC, Intel Xeon).", "r²SCAN single point of a reference in our DFT code, 2 runs (4 to 29 atoms): 4 to 104 s each on 8 vCPUs (AMD EPYC)."]}